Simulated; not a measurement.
{"formula": "SiC", "space_group": "R3m", "property": "electronic permittivity and Born charges", "method": {"name": "HSE06 perturbation theory, with the ions held, on the structure from r²SCAN", "program": "our DFT code", "known_error": "In our tests of HSE06 on 19 crystals without moments, the electronic permittivity was typically 2% from the measured one, and at worst 35% too low."}, "notes": ["The indices and the reflectance, at normal incidence, hold well below the gap and above the vibrations, and the polarisability is by Clausius and Mossotti's relation. A single permittivity is a mean over directions, and the single index and the reflectance follow from the mean electronic permittivity. The principal indices are listed lowest first, and the birefringence is their spread.", "Tensors have x along a and y in the plane of a and b, and a Born tensor is that of the atom at its site's listed position, with a row for each direction of the field. An element's sites are numbered in the structure's order.", "The structure's stability wasn't tested in HSE06.", "The remaining notes are on the crystal's structure and ground state.", "The gap in r²SCAN is typically 20 to 30% too narrow, by our tests."], "caution": "The crystal's structure or ground state is in some doubt; see the notes after the results.", "structure": {"cell": {"a": 3.078, "c": 37.774}, "sites": [["Si", "3a", 0, 0, 0], ["Si", "3a", 0, 0, 0.1334], ["Si", "3a", 0, 0, 0.2668], ["Si", "3a", 0, 0, 0.5334], ["Si", "3a", 0, 0, 0.7334], ["C", "3a", 0, 0, 0.05], ["C", "3a", 0, 0, 0.1834], ["C", "3a", 0, 0, 0.3167], ["C", "3a", 0, 0, 0.5835], ["C", "3a", 0, 0, 0.7835]], "relaxed_in": "r²SCAN", "starting_structure": "a calculated one from the Materials Project"}, "values": {"electronic_permittivity": 6.44, "refractive_index": 2.54, "principal_refractive_indices": [2.524, 2.524, 2.564], "birefringence": 0.039, "reflectance_below_the_gap": 0.189, "electronic_polarisability_Å3_per_formula_unit": 3.18, "electronic_permittivity_tensor": [[6.37, 0, 0], [0, 6.37, 0], [0, 0, 6.57]], "born_charges_e": [{"site": "Si1", "mean": 2.75, "tensor": [[2.73, 0, 0], [0, 2.73, 0], [0, 0, 2.8]]}, {"site": "Si2", "mean": 2.78, "tensor": [[2.71, 0, 0], [0, 2.71, 0], [0, 0, 2.91]]}, {"site": "Si3", "mean": 2.77, "tensor": [[2.71, 0, 0], [0, 2.71, 0], [0, 0, 2.91]]}, {"site": "Si4", "mean": 2.69, "tensor": [[2.71, 0, 0], [0, 2.71, 0], [0, 0, 2.64]]}, {"site": "Si5", "mean": 2.68, "tensor": [[2.7, 0, 0], [0, 2.7, 0], [0, 0, 2.65]]}, {"site": "C1", "mean": -2.74, "tensor": [[-2.7, 0, 0], [0, -2.7, 0], [0, 0, -2.83]]}, {"site": "C2", "mean": -2.73, "tensor": [[-2.69, 0, 0], [0, -2.69, 0], [0, 0, -2.81]]}, {"site": "C3", "mean": -2.74, "tensor": [[-2.71, 0, 0], [0, -2.71, 0], [0, 0, -2.78]]}, {"site": "C4", "mean": -2.73, "tensor": [[-2.73, 0, 0], [0, -2.73, 0], [0, 0, -2.74]]}, {"site": "C5", "mean": -2.73, "tensor": [[-2.73, 0, 0], [0, -2.73, 0], [0, 0, -2.74]]}]}, "measured": ["Measured: electronic permittivity 6.52 (15R, in the basal plane, 300 K).", "Measured: refractive index 2.69 (15R, at 589.5 nm, along c, 300 K).", "Measured: refractive index 2.65 (15R, in the basal plane).", "Measured on SiC (15-layer polytype, R3m): size of the birefringence 0.0474 (doped, at 584 nm, interference fringes in a prism)."], "ground_state": {"method": "r²SCAN", "program": "our DFT code", "energy_above_hull_meV_per_atom": 0, "magnetic_order": "none"}, "notes_on_the_results": {"notes": ["The remaining notes are on the crystal's structure and ground state.", "Another structure of this formula is level with the crystal within the error of its estimate. The estimate rests on a stored DFT result in VASP's r²SCAN, shifted by a fit to the scale of our DFT code's r²SCAN. Only the shift depends on a structure that a learned potential relaxed."]}, "run_times": {"this_property": ["Our DFT code, HSE06 single point (10 atoms, 25 k-points): 5 s on 16 vCPUs (AMD EPYC).", "Our DFT code, HSE06 DFPT permittivity and Born charges with their ground state, 2 runs (10 atoms): 97 s (25 k-points) and 6.6 min (121 k-points) on 16 vCPUs (AMD EPYC).", "Together these used 2.2 vCPU-hours."]}}